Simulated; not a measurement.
{"material": "amorphous Si₉₄Y₆ oxynitride with 48% N", "nominal_atomic_percent": {"N": 29.46, "O": 31.91, "Si": 36.31, "Y": 2.32}, "how_its_cells_were_made": "The learned potential PET-MAD-S 1.6 cooled 6 melts of about 98 atoms (starting temperature 3700 to 4400 K) at 82 to 96 K/ps, with its pressure corrected to DFT's, to 45% of their starting temperature, and then to 300 K in a few ps. VASP, in r²SCAN+rVV10 without spin, then relaxed each glass's atoms and volume at 0 K. Springs kept the hot anions from pairing. So fast a quench leaves more disorder than a real glass has, and the composition may really crystallise or unmix.", "cell": "Number 4 of 6. One cell's values scatter about the glass's.", "atoms_in_the_cell": {"N": 30, "O": 32, "Si": 37, "Y": 2}, "structure": {"method": "A learned potential's quench, last relaxed in r²SCAN+rVV10 by our DFT code.", "cubic_cell_side_angstrom": 10.835, "positions_angstrom": {"N": [[1.77, 10.06, 4.92], [0.17, 8.69, 6.04], [1.96, 2.78, 6.52], [3.77, 2.68, 2.83], [6.6, 5.34, 3.86], [3.81, 5.09, 1.19], [2.18, 0.52, 2.64], [9.69, 3.97, 8.19], [10.48, 10.42, 3.24], [7.87, 6.03, 0.58], [6.02, 1.08, 3.0], [9.79, 1.88, 6.5], [10.07, 5.94, 2.53], [4.23, 0.51, 4.81], [8.25, 8.67, 6.89], [8.19, 2.67, 3.92], [1.45, 3.58, 9.15], [10.0, 7.13, 10.67], [10.2, 4.22, 0.27], [4.54, 7.09, 8.18], [3.01, 7.89, 6.01], [8.06, 0.12, 2.26], [10.06, 8.83, 8.63], [5.9, 7.37, 5.67], [7.53, 8.57, 9.67], [2.1, 5.66, 7.18], [8.37, 0.33, 8.41], [2.36, 2.62, 0.76], [6.66, 9.83, 4.74], [5.1, 9.51, 7.11]], "O": [[3.98, 5.62, 5.06], [5.59, 3.01, 4.83], [10.04, 9.83, 0.45], [8.79, 8.43, 2.16], [5.9, 0.53, 9.41], [4.98, 7.0, 3.05], [3.64, 10.21, 9.7], [1.48, 6.12, 4.43], [4.35, 0.77, 0.81], [0.07, 7.98, 3.57], [6.17, 1.0, 6.72], [1.4, 9.0, 10.18], [7.51, 2.57, 8.33], [4.14, 7.79, 0.78], [5.96, 9.24, 2.05], [3.71, 2.01, 9.35], [2.64, 6.39, 9.92], [3.57, 9.19, 3.12], [8.15, 4.21, 6.09], [9.99, 2.17, 9.8], [10.68, 1.75, 1.68], [1.76, 6.82, 1.69], [6.56, 3.35, 2.31], [10.42, 4.05, 5.49], [8.42, 7.55, 4.52], [3.76, 4.38, 8.37], [9.78, 6.4, 6.94], [1.5, 0.83, 9.72], [1.53, 4.4, 2.57], [0.48, 1.99, 4.29], [2.0, 9.88, 7.73], [8.24, 2.33, 0.99]], "Si": [[1.83, 9.09, 6.33], [9.6, 5.73, 0.87], [6.67, 10.36, 3.08], [2.21, 2.32, 9.96], [4.63, 7.95, 6.69], [0.55, 1.03, 2.98], [2.57, 6.26, 5.63], [9.85, 8.04, 7.07], [3.02, 6.47, 0.67], [0.52, 2.55, 5.83], [9.52, 4.84, 6.78], [8.46, 9.47, 8.44], [8.96, 2.93, 5.36], [8.29, 7.37, 10.51], [3.01, 10.51, 3.91], [5.49, 10.61, 5.86], [10.64, 8.67, 10.23], [9.75, 2.57, 0.63], [10.67, 3.8, 9.5], [2.3, 3.96, 7.62], [9.11, 2.09, 8.17], [6.78, 3.72, 3.96], [7.5, 1.82, 2.42], [2.9, 3.87, 1.88], [5.39, 6.26, 4.51], [9.42, 7.39, 3.25], [1.0, 5.91, 2.88], [3.19, 1.5, 1.72], [6.87, 1.08, 8.18], [2.03, 10.2, 9.29], [3.33, 5.97, 8.46], [7.31, 8.37, 5.47], [4.44, 0.78, 10.04], [9.38, 9.96, 1.96], [4.63, 8.37, 2.27], [4.83, 1.9, 3.93], [0.3, 9.36, 4.42]], "Y": [[5.29, 8.75, 9.34], [6.01, 5.31, 1.66]]}}, "density": {"method": "The volume that VASP's r²SCAN+rVV10 gave after the learned potential's quench.", "known_error": "It was 4% from the measured density (root mean square) in 45 oxide glasses and dense films.", "g_per_cm3": 2.81}, "thermal_conductivity": {"method": "Calculated by the harmonic theory of Allen and Feldman, in r²SCAN+rVV10 without spin, by our plane-wave PAW DFT code. That relaxed the cell's atoms again at its volume, to 0.003 eV/Å, and found its force constants by perturbation theory, at 500 eV and Γ. They were interpolated to 4×4×4 wavevectors, with the long-ranged forces of the Born charges. A mode's diffusivity sums its couplings to the others by the heat flux, and we gave that sum's delta function a Gaussian's standard deviation of 1.7 meV, which is four spacings of the lower half of the modes. The modes have Bose–Einstein statistics, and the structure is frozen at every temperature. Anharmonicity, the long free paths of sound waves, any electrons' heat and a film's interfaces are left out.", "known_error": "It usually reads low, and it failed its check on films. For about 55 bulk oxide glasses at room temperature, it gave a median 0.8 of the measured value, and 0.65 to 1.1 for eight in ten. About a quarter of those were measured as diffusivities, which we multiplied by our own heat capacities. For 19 oxide and nitride films the median was 0.8 too, but that range was 0.5 to 1.6, and it predicted the changes between one laboratory's films no better than assuming none. In–Zn and In–Ga–Zn oxides read 0.45 to 0.75, and no oxide of Hf or Zr could be checked. Other temperatures are nearly unchecked, and the cold values can be much lower still, as Si₃N₄'s was at 100 K.", "cautions": ["Some of these results are doubtful; see the notes after them."], "at_300_k_w_per_m_k": 1.02, "along_x_y_and_z_at_300_k_w_per_m_k": [0.934, 1.04, 1.07], "by_temperature_w_per_m_k": {"100 K": 0.418, "150 K": 0.634, "200 K": 0.797, "250 K": 0.921, "300 K": 1.02, "400 K": 1.15, "500 K": 1.23, "600 K": 1.28}, "notes_on_the_results": {"cautions": ["In this cell, halving or doubling the Gaussian changes the value at 100 K by 10%."]}}, "dielectric_response": {"method": "Perturbation theory in r²SCAN+rVV10 by our DFT code, on a shifted 2×2×2 mesh, with the ions' part from the harmonic modes at Γ. One soft mode can dominate that part in a cell.", "known_error": "These weren't themselves checked against measurements. In 356 oxide cells both constants were a median 2% above those of a method in VASP, whose static constant erred by about 25% against measured oxides. That one was 1.6 to 1.8 times too high for five of nine films with much La or Zr, and only 0.4 to 0.6 of the four highest measured constants, those of Nb₂O₅, SrTa₂O₆, LaLuO₃ and a bismuth borate.", "electronic_dielectric_constant": 3.1, "static_dielectric_constant": 6.23, "mean_born_charges_e": {"N": -2.19, "O": -1.85, "Si": 3.19, "Y": 3.41}}, "run_times": ["r²SCAN+rVV10 relaxation, perturbation theory with a field and Allen–Feldman sums in our DFT code (101 atoms): 354 s on 16 vCPUs (AMD EPYC)."]}